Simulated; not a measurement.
{"formula": "Ge2OF4", "space_group": "Cc", "property": "second-order optical susceptibility", "method": {"name": "r²SCAN perturbation theory to third order, for the electrons at low frequency with the ions held, on the structure from r²SCAN+rVV10", "program": "The DFT code, with our own scripts for the figures over directions", "known_error": "In our tests on 17 crystals with gaps over 1.5 eV in r²SCAN, a main entry was typically 15% from the one measured with infrared light and at worst 3 times it, in NaNO₂, and small entries were far rougher."}, "notes": ["The response has local fields but no excitons, and keeps r²SCAN's own gap, which is about 4.4 eV on its k-mesh, though a mesh can miss the band edges.", "d is half of χ⁽²⁾, in Voigt's notation with x along a, y along b and z normal to both. Symmetry, and Kleinman's at low frequency, gives the entries that aren't listed, and all change sign in the inverted crystal.", "A powder's d is Kurtz and Perry's root mean square over orientations, which ignores phase matching. The largest d is a size, without its sign.", "Miller's ratio is the powder's d over the cube of the mean linear susceptibility.", "The remaining notes are on the crystal's structure and ground state.", "The gap of a halide in r²SCAN+rVV10 is typically 25 to 35% too narrow, by our tests."], "caution": "The crystal's structure or ground state is in some doubt; see the notes after the results.", "values": {"powder_d_pm_per_V": 0.78, "largest_d_with_pump_and_harmonic_polarised_alike_pm_per_V": 1.4, "light_polarised_for_that_d": "at θ = 58° from z and φ = 180° from x", "d_pm_per_V": {"d31": -1.01, "d12": -0.71, "d11": 0.35, "d33": 0.33, "d13": 0.11, "d32": 0.1}, "refractive_indices_for_light_polarised": {"at θ = 31° from z and φ = 0° from x": 1.525, "at θ = 59° from z and φ = 180° from x": 1.551, "along b": 1.568}, "miller_ratio_pm_per_V": 0.286}, "structure": {"cell": {"a": 5.458, "b": 18.703, "c": 5.25, "beta": 121.46}, "sites": [["Ge", "4a", 0, 0.0539, 0], ["Ge", "4a", 0.0361, 0.335, 0.6985], ["O", "4a", 0.249, 0.1264, 0.1844], ["F", "4a", 0.0463, 0.3283, 0.3803], ["F", "4a", 0.1176, 0.253, 0.8659], ["F", "4a", 0.2304, 0.0105, 0.8584], ["F", "4a", 0.3431, 0.3844, 0.9287]], "relaxed_in": "r²SCAN+rVV10", "starting_structure": "a calculated one from the Alexandria database"}, "ground_state": {"method": "r²SCAN+rVV10", "program": "dft", "energy_above_hull_meV_per_atom": 121, "magnetic_order": "none"}, "notes_on_the_results": {"notes": ["The remaining notes are on the crystal's structure and ground state.", "The crystal's relaxation moved far from the starting structure."]}, "run_times": {"this_property": ["r²SCAN DFPT Raman tensors and χ⁽²⁾ with their ground state (14 atoms, 3×3×3 k-mesh, 4×4×4 k-mesh for the density and further k-points of its own for the field's response): 51 s on 16 vCPUs (Intel Xeon)."]}}